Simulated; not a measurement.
{"formula": "C34H26", "space_group": "P-1", "property": "orbital make-up of the electronic states", "method": {"name": "r²SCAN+rVV10, with Löwdin's projections of the states", "program": "our DFT code", "known_error": "In our tests on 61 crystals, our DFT code and VASP agreed within 0.05 eV on a centre and 1 point on a share nine times in ten, but another choice of orbitals often changes a share by 10 to 60% of itself, and typically moves a centre by 0.1 eV, or by 0.3 for an early metal's d and 0.7 for a metal's p."}, "notes": ["Our DFT code projects the states on free atoms' orbitals, made orthogonal by Löwdin's method, and our own script averages over energy, so counts and shares are approximate.", "A shell's centre is the mean energy of the middle 80% of its filled states, over all its element's atoms, and its marks are the means around their 10% and 90% points. Its count includes its share of the bonds, so a formally empty shell has one too.", "Energies are from the valence-band top, and states are counted down to −12 eV, or −17 for C 2p. A shell may have gaps between its marks, so its centre is a mean and needn't be a level. Weight in a distant band can pull a mark far out, and the centre too.", "The shares of the highest filled and the lowest empty state are means over any states that are degenerate with them. Those within 0.3 eV can differ, since a flatter band nearby can outweigh that state.", "The rest of the states lies in shells that aren't named, such as most elements' outer s, or in no orbital, as between the atoms.", "The remaining notes are on the crystal's structure and ground state.", "In a crystal of molecules, the gap in r²SCAN+rVV10 was typically 35 to 45% narrower than by G₀W₀ in our tests."], "values": {"filled_shells": {"C 2p": {"electrons_per_atom": 3.1, "centre_eV": -5.4, "lower_mark_eV": -11.6, "upper_mark_eV": -1.4}, "H 1s": {"electrons_per_atom": 0.7, "centre_eV": -6.03, "lower_mark_eV": -10.1, "upper_mark_eV": -3.3}}, "shares_within_0.3_eV_of_the_valence_band_top_percent": {"C 2p": 98, "H 1s": 1, "the rest": 1}, "shares_within_0.3_eV_of_the_conduction_band_bottom_percent": {"C 2p": 94, "H 1s": 2, "the rest": 4}, "shares_of_the_highest_filled_state_percent": {"C 2p": 98, "H 1s": 1, "the rest": 1}, "shares_of_the_lowest_empty_state_percent": {"C 2p": 94, "H 1s": 2, "the rest": 4}}, "structure": {"cell": {"a": 7.154, "b": 9.165, "c": 10.127, "alpha": 70.12, "beta": 74.14, "gamma": 74.15}, "sites": [["C", "2i", 0.0117, 0.5107, 0.3244], ["C", "2i", 0.0513, 0.2179, 0.2821], ["C", "2i", 0.0371, 0.1423, 0.9938], ["C", "2i", 0.1148, 0.6631, 0.7504], ["C", "2i", 0.1328, 0.5178, 0.7257], ["C", "2i", 0.138, 0.9032, 0.9193], ["C", "2i", 0.176, 0.3923, 0.3557], ["C", "2i", 0.1937, 0.2458, 0.3353], ["C", "2i", 0.1745, 0.0496, 0.913], ["C", "2i", 0.2796, 0.684, 0.7965], ["C", "2i", 0.2928, 0.7911, 0.8557], ["C", "2i", 0.3516, 0.109, 0.8186], ["C", "2i", 0.319, 0.7682, 0.3628], ["C", "2i", 0.4022, 0.1123, 0.6742], ["C", "2i", 0.3682, 0.7705, 0.2194], ["C", "2i", 0.468, 0.1694, 0.87], ["C", "2i", 0.435, 0.8264, 0.4158], ["H", "2i", -0.0073, 0.6245, 0.3422], ["H", "2i", 0.0674, 0.1023, 0.2689], ["H", "2i", 0.0615, 0.2578, 0.9835], ["H", "2i", 0.2637, 0.427, 0.7454], ["H", "2i", 0.1917, 0.7213, 0.4338], ["H", "2i", 0.3191, 0.1515, 0.3618], ["H", "2i", 0.2865, 0.4124, 0.3991], ["H", "2i", 0.3104, 0.0691, 0.6321], ["H", "2i", 0.2792, 0.7256, 0.1768], ["H", "2i", 0.4168, 0.6007, 0.7742], ["H", "2i", 0.4288, 0.1677, 0.9817], ["H", "2i", 0.3983, 0.8235, 0.5278], ["H", "2i", 0.4419, 0.7899, 0.8635]], "relaxed_in": "r²SCAN+rVV10", "starting_structure": "a measured one from the Crystallography Open Database"}, "ground_state": {"method": "r²SCAN+rVV10", "program": "our DFT code", "energy_above_hull_meV_per_atom": 171, "magnetic_order": "none"}, "notes_on_the_results": {"notes": ["The remaining notes are on the crystal's structure and ground state.", "Its volume ends 6% smaller than in the measured structure from which it began. The calculation leaves out thermal and zero-point expansion."]}, "run_times": {"this_property": ["Our DFT code, r²SCAN+rVV10 single point with density of states (60 atoms, 36 k-points, 378-point k-mesh for the density of states): 2.0 min on 16 vCPUs (AMD EPYC)."]}}